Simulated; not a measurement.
{"material": "amorphous Ni₅₆Ta₂₈P₁₆", "nominal_atomic_percent": {"Ni": 56.0, "P": 16.0, "Ta": 28.0}, "how_its_cells_were_made": "The learned potential PET-MAD-S 1.6 cooled 6 melts of about 100 atoms (starting temperature 2100 to 2600 K) at 23 to 29 K/ps, with its pressure corrected to DFT's, to 45% of their starting temperature, and then to 300 K in a few ps. VASP, in r²SCAN at one k-point, without spin, then relaxed each glass's atoms and volume at 0 K. So fast a quench leaves more disorder than a real glass has, and the composition may really crystallise or unmix.", "cell": "Number 2 of 6. One cell's values scatter about the glass's.", "atoms_in_the_cell": {"Ni": 56, "P": 16, "Ta": 28}, "structure": {"method": "A learned potential's quench, relaxed in r²SCAN by VASP.", "cubic_cell_side_angstrom": 10.839, "positions_angstrom": {"Ni": [[2.59, 9.37, 0.68], [10.6, 8.85, 3.42], [4.67, 5.53, 6.01], [10.8, 2.33, 0.7], [3.36, 10.58, 9.31], [8.89, 4.89, 7.25], [4.87, 3.38, 4.45], [2.28, 9.21, 7.3], [9.42, 9.47, 8.43], [6.66, 6.88, 5.22], [6.48, 0.33, 6.49], [9.36, 3.79, 2.46], [4.75, 2.17, 6.66], [8.79, 0.49, 6.16], [0.19, 4.01, 4.39], [0.33, 6.45, 3.55], [6.69, 6.95, 10.21], [2.53, 10.63, 5.27], [4.31, 10.48, 6.98], [8.52, 9.29, 4.84], [6.44, 9.16, 3.62], [0.09, 7.72, 7.59], [9.67, 5.12, 0.03], [8.4, 7.47, 3.2], [4.68, 6.43, 9.24], [10.31, 1.03, 7.81], [8.51, 7.57, 6.67], [4.51, 9.33, 2.19], [6.86, 1.02, 0.5], [0.44, 1.43, 5.51], [2.78, 0.25, 2.63], [5.37, 4.71, 0.01], [9.66, 3.24, 9.19], [4.46, 0.34, 0.55], [0.99, 1.92, 9.33], [8.74, 7.45, 0.69], [1.27, 7.8, 5.44], [0.15, 5.36, 8.67], [6.54, 8.06, 1.48], [9.74, 0.24, 3.91], [3.02, 8.14, 9.4], [4.45, 9.03, 4.96], [4.4, 7.02, 0.82], [6.67, 6.24, 7.68], [0.32, 2.0, 3.03], [7.42, 0.63, 3.94], [6.83, 4.35, 5.96], [0.07, 5.76, 6.07], [6.92, 8.85, 8.07], [4.49, 1.94, 2.35], [2.09, 0.81, 0.21], [7.56, 9.54, 10.27], [8.93, 1.45, 1.98], [2.31, 3.85, 8.55], [7.58, 4.71, 9.41], [8.15, 3.15, 0.42]], "P": [[6.61, 2.22, 5.33], [6.61, 9.03, 5.84], [6.4, 2.91, 10.06], [3.12, 3.78, 6.48], [7.86, 0.09, 8.23], [9.65, 5.95, 2.05], [0.98, 10.75, 3.87], [6.17, 5.07, 3.85], [1.02, 7.23, 9.49], [9.92, 7.57, 5.08], [5.98, 0.14, 2.25], [0.76, 3.91, 10.23], [2.35, 2.31, 1.8], [3.39, 7.3, 5.44], [2.59, 6.46, 2.07], [9.73, 9.24, 10.72]], "Ta": [[2.5, 2.44, 4.37], [7.16, 5.56, 1.57], [9.23, 0.87, 10.2], [2.37, 1.2, 7.39], [1.04, 4.44, 1.93], [6.84, 2.84, 2.64], [4.81, 0.54, 4.47], [5.04, 4.21, 8.24], [7.77, 2.59, 7.71], [5.54, 0.92, 8.91], [4.8, 7.05, 3.3], [9.04, 2.53, 4.77], [2.3, 8.62, 3.24], [8.77, 5.32, 4.56], [4.05, 4.4, 2.16], [2.38, 6.21, 7.48], [8.84, 6.94, 9.04], [0.27, 10.62, 1.48], [0.55, 7.61, 1.01], [0.94, 9.88, 9.35], [2.38, 5.29, 4.51], [3.71, 2.66, 10.37], [8.35, 9.85, 1.98], [10.8, 9.86, 6.23], [2.67, 5.57, 10.45], [4.72, 7.99, 7.43], [5.14, 9.04, 10.39], [0.26, 3.44, 6.99]]}}, "density": {"method": "The volume that VASP's r²SCAN gave after the learned potential's quench.", "known_error": "Against 31 measured amorphous metals it was 3% high on average, and its root-mean-square error in a change was 9%.", "g_per_cm3": 11.5}, "resistivity": {"method": "Calculated by the Kubo–Greenwood formula, in r²SCAN without spin, by our plane-wave PAW DFT code, at 500 eV on a shifted 3×3×3 mesh. The formula's delta function is broadened to a half-width of 0.1 eV at 1/e of its height. The conductivity is averaged over the axes. The structure is VASP's relaxed one, with no thermal motion, so the temperature enters only by the Fermi function. Spin–orbit coupling, localisation beyond the cell, and a real sample's impurities, voids and surfaces are left out.", "known_error": "It narrowly missed our bar on 93 measured amorphous metals with under 40% of Mn, Fe and Co. It was about 10% low on average, and the root-mean-square error of the logarithm was 26% (32% among films), against 53% for one constant. By a split made afterwards, the 71 that are based on transition metals give 21% against 28%, with 83% of clearly different pairs in the right order, where our bar is 85%. All ten that measure over 300 µΩ cm came out at 0.4 to 0.7 of that. Only one of the 93 held nitrogen, and none was a boride or phosphide of an early transition metal.", "at_300_k_microohm_cm": 193.0, "at_other_broadenings_microohm_cm": {"0.05 eV": 193.0, "0.2 eV": 188.0, "0.4 eV": 179.0}, "notes_on_the_results": {"cautions": ["Among the checked alloys that were calculated at 100 to 200 µΩ cm, one constant did as well as this method (22%), so a small difference from another such alloy may not be real."]}}, "density_of_states": {"method": "Our sums over the same levels, in r²SCAN without spin, by our plane-wave PAW DFT code, each broadened by exp(−x²/s²) with s = 0.15 eV, and counting both spins.", "known_error": "It wasn't checked against measurements. A measured Sommerfeld coefficient is larger than the bare one, by the electrons' coupling to vibrations and spins.", "at_the_fermi_level_per_ev_and_atom": 0.65}, "run_times": ["r²SCAN ground state and Kubo–Greenwood sums in our DFT code (100 atoms): 226 s on 16 vCPUs (AMD EPYC)."]}